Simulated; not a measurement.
{"formula": "KNbSi2O7", "space_group": "P4bm", "property": "orbital make-up of the electronic states", "method": {"name": "r²SCAN, with Löwdin's projections of the states", "program": "our DFT code", "known_error": "In our tests on 61 crystals, our DFT code and VASP agreed within 0.05 eV on a centre and 1 point on a share nine times in ten, but another choice of orbitals often changes a share by 10 to 60% of itself, and typically moves a centre by 0.1 eV, or by 0.3 for an early metal's d and 0.7 for a metal's p."}, "notes": ["Our DFT code projects the states on free atoms' orbitals, made orthogonal by Löwdin's method, and our own script averages over energy, so counts and shares are approximate.", "A shell's centre is the mean energy of the middle 80% of its filled states, over all its element's atoms, and its marks are the means around their 10% and 90% points. Its count includes its share of the bonds, so a formally empty shell has one too.", "What a shell has below the lowest energy that is counted, as in the 2s bands of N, O and F, is left out, so its count can be short.", "Energies are from the valence-band top, and states are counted down to −12 eV, or −17 for K 3p. A shell may have gaps between its marks, so its centre is a mean and needn't be a level. Weight in a distant band can pull a mark far out, and the centre too.", "The shares of the highest filled and the lowest empty state are means over any states that are degenerate with them. Those within 0.3 eV can differ, since a flatter band nearby can outweigh that state.", "The rest of the states lies in shells that aren't named, such as most elements' outer s, or in no orbital, as between the atoms. Most metals' empty p shells aren't projected on, so their neighbours' counts and shares take in part of that weight.", "The remaining notes are on the crystal's structure and ground state.", "In a wide-gap oxide of Ti, V, Nb, Ta, Mo or W, the gap in r²SCAN is typically 0 to 15% below the measured edge of absorption, by our tests."], "values": {"filled_shells": {"K 3p": {"electrons_per_atom": 6.0, "centre_eV": -11.09, "lower_mark_eV": -11.1, "upper_mark_eV": -11.0}, "Nb 4d": {"electrons_per_atom": 2.5, "centre_eV": -3.45, "lower_mark_eV": -5.6, "upper_mark_eV": -1.6}, "Si 3p": {"electrons_per_atom": 0.9, "centre_eV": -4.48, "lower_mark_eV": -7.0, "upper_mark_eV": -1.8}, "O 2p": {"electrons_per_atom": 5.1, "centre_eV": -2.5, "lower_mark_eV": -5.9, "upper_mark_eV": -0.5}}, "shares_within_0.3_eV_of_the_valence_band_top_percent": {"O 2p": 98, "Nb 4d": 1, "Si 3p": 1, "the rest": 1}, "shares_within_0.3_eV_of_the_conduction_band_bottom_percent": {"Nb 4d": 72, "O 2p": 18, "Si 3p": 4, "the rest": 6}, "shares_of_the_highest_filled_state_percent": {"O 2p": 98, "Nb 4d": 1, "the rest": 1}, "shares_of_the_lowest_empty_state_percent": {"Nb 4d": 72, "O 2p": 13, "Si 3p": 7, "the rest": 8}}, "structure": {"cell": {"a": 8.78, "c": 8.119}, "sites": [["K", "4c", 0.1787, 0.6787, 0], ["Nb", "2a", 0, 0, 0.2254], ["Nb", "2a", 0, 0, 0.7291], ["Si", "4c", 0.3765, 0.8765, 0.3087], ["Si", "4c", 0.3763, 0.8763, 0.7025], ["O", "2a", 0, 0, 0.0058], ["O", "2a", 0, 0, 0.5096], ["O", "2b", 0.5, 0, 0.2362], ["O", "2b", 0.5, 0, 0.7749], ["O", "4c", 0.3814, 0.8814, 0.5056], ["O", "8d", 0.0767, 0.212, 0.2392], ["O", "8d", 0.0762, 0.2114, 0.7715]], "relaxed_in": "r²SCAN", "starting_structure": "a measured one from the Crystallography Open Database"}, "ground_state": {"method": "r²SCAN", "program": "our DFT code", "energy_above_hull_meV_per_atom": 0, "magnetic_order": "none"}, "notes_on_the_results": {"notes": ["The highest energy at which K 3p holds most of the states is −11.01 eV, and the next band begins 2.35 eV above that."]}, "run_times": {"this_property": ["Our DFT code, r²SCAN single point with density of states (44 atoms, 3×3×3 k-mesh, 7×7×7 k-mesh for the density of states): 89 s on 16 vCPUs (AMD EPYC)."]}}